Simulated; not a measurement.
{"formula": "SrRuIrGe2", "space_group": "I-4m2", "property": "plasma frequency and Fermi velocity", "method": {"name": "r²SCAN", "program": "The DFT code and BoltzTraP2 26.3.1", "known_error": "In our tests on 28 metals, its plasma frequencies missed the measured ones by 13% in the median and were mostly too high, most of all in the magnets Fe and FeSn, at 1.7 and 2.6 times the measured."}, "notes": ["BoltzTraP2 interpolated the bands from 187 irreducible k-points. The sums over the Fermi surface are at 300 K, without spin–orbit coupling. The plasma frequency is Drude's, unscreened. All electrons are taken to have one mean free path λ, which isn't calculated. Correlations that make electrons heavier are left out."], "structure": {"cell": {"a": 4.26, "c": 10.531}, "sites": [["Sr", "2a", 0, 0, 0], ["Ru", "2c", 0, 0.5, 0.25], ["Ir", "2d", 0, 0.5, 0.75], ["Ge", "4e", 0, 0, 0.3635]], "relaxed_in": "r²SCAN", "starting_structure": "a calculated one from the Alexandria database"}, "values": {"plasma_frequency_eV": 3.71, "rms_fermi_velocity_1e5_m_per_s": 4.92, "resistivity_times_mean_free_path_1e-16_ohm_m2": 18.0, "lowest_plasma_frequency_eV": 3.2, "highest_plasma_frequency_eV": 4.57, "resistivity_times_mean_free_path_along_best_axis_1e-16_ohm_m2": 12.3, "resistivity_times_mean_free_path_along_worst_axis_1e-16_ohm_m2": 23.3}, "ground_state": {"method": "r²SCAN", "program": "dft", "energy_above_hull_meV_per_atom": 0, "magnetic_order": "none"}, "notes_on_the_results": {"notes": ["The plasma frequency is 3.20 eV in the ab plane and 4.57 along c, with a root mean square of 3.71. On their own k-mesh, these sums have 0.42 states per eV and atom at the Fermi level.", "The resistivity times λ is 23.3 × 10⁻¹⁶ Ω m² in the ab plane and 12.3 along c, with a harmonic mean of 18.0."]}, "run_times": {"this_property": ["r²SCAN single point with band energies, 3 runs (5 atoms, 512 k-points): from 18 s (bands at 89 k-points) to 33 s (bands at 320 k-points) on 4 vCPUs (AMD EPYC), summing to 77 s.", "BoltzTraP2, band interpolation and Boltzmann transport, 2 runs (5 atoms, 5 bands): 5 s (89 irreducible k-points) and 5 s (187 irreducible k-points) on 4 vCPUs (AMD EPYC).", "Together these used 5.8 vCPU-minutes."]}}